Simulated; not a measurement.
{"formula": "ScMn2Si2", "space_group": "I4/mmm", "property": "magnetic ground state among collinear orders", "method": {"name": "r²SCAN", "program": "dft", "known_error": "On metals of V to Ni other than oxides and halides in our tests, it told rightly whether a magnet has a net moment or is an antiferromagnet in 82 of 96, made strong magnets' net moments 14% too large on average, and gave moments to 13 of 22 that have no magnetic order. Its competing phases and elements may have used one too. Put on one zero, their energies agreed within 0.13 meV per atom in nine of ten, but about one magnetic run in fifty ended in another state."}, "notes": ["The moments are spins alone, and a site's is that within a sphere whose radius is about 0.4 of its atom's shortest bond.", "r²SCAN can give a metal moments that are too large, or that the real one lacks, and can choose the wrong order."], "caution": "Some of these results are doubtful; see the notes after them.", "structure": {"cell": {"a": 3.761, "c": 10.376}, "sites": [["Sc", "2a", 0, 0, 0], ["Mn", "4d", 0, 0.5, 0.25], ["Si", "4e", 0, 0, 0.387]], "relaxed_in": "r²SCAN", "starting_structure": "a calculated one from the Open Quantum Materials Database"}, "values": {"magnetic_order": "antiferromagnetic", "kind_of_order_is_decided_in_this_method": true, "net_moment_μB_per_formula_unit": 0.0, "site_moments_μB": {"Mn": [2.35, -2.35], "Si": [0.08, -0.08]}, "list_of_orders": [{"order": "the ground state's order (spins opposed in none of the Mn–Mn pairs at 2.66 Å and all at 5.20 Å)", "energy_meV_per_magnetic_atom": -29}, {"order": "spins opposed in none of the Mn–Mn pairs at 2.66 Å and half at 5.20 Å", "energy_meV_per_magnetic_atom": -13.4}, {"order": "parallel spins", "energy_meV_per_magnetic_atom": 0}, {"order": "spins opposed in half of the Mn–Mn pairs at 2.66 Å and half at 5.20 Å", "energy_meV_per_magnetic_atom": 65}, {"order": "spins opposed in all of the Mn–Mn pairs at 2.66 Å and all at 5.20 Å", "energy_meV_per_magnetic_atom": 195}]}, "ground_state": {"method": "r²SCAN", "program": "dft", "energy_above_hull_meV_per_atom": 0}, "notes_on_the_results": {"notes": ["By their coarse meshes of k-points, the list's energies can be several meV off.", "Spins are parallel out to 3.76 Å, and opposed in all of the Mn–Mn pairs at 5.19 Å and in none at 5.32 Å. The spins form alternating (001) layers, 5.2 Å apart.", "This is the lowest state found from 15 collinear starts. The list's distances and energies, per Mn, are from rougher runs with fewer k-points, on the structure relaxed from parallel spins. With the two compared states relaxed and with the full k-points, this state lies 29 meV per Mn below parallel spins. The list leaves out further states, from +107 up."]}}